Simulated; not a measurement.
{"formula": "La3ScMg2", "space_group": "Cmmm", "property": "electric field gradients and quadrupole couplings", "method": {"name": "r²SCAN", "program": "dft", "known_error": "In our tests on 74 crystals, none a known magnet or with a U, 83 quadrupole couplings lay typically 10% from the measured ones, but small ones can be far off, and in four salts with nearly degenerate d orbitals Fe's Mössbauer splittings were mostly 1.6 to 3 times too large."}, "notes": ["The gradients are for atoms at rest. Vzz is the tensor's principal value of largest size. A coupling is the size of eQVzz/h, for the isotope's tabulated quadrupole moment Q (Stone, IAEA, INDC(NDS)-0833, 2021). A site's number counts its element's sites in the structure's order.", "The gradients are those of the magnetic state, whose order, uneven filling of the orbitals or slight distortion can give a site a gradient or an asymmetry that the structure's symmetry forbids. Where it makes a site's atoms differ, the largest is given. An NQR line leaves out the hyperfine field of that order, which would split it."], "caution": "Some of these results are doubtful; see the notes after them.", "values": {"sites": {"La1": {"Vzz_1e21_V_per_m2": -1.33, "asymmetry": 0.29, "isotope": "139La", "quadrupole_coupling_size_MHz": 6.63, "highest_NQR_line_MHz": 1.41}, "La2": {"Vzz_1e21_V_per_m2": -3.77, "asymmetry": 0.86, "isotope": "139La", "quadrupole_coupling_size_MHz": 18.8, "highest_NQR_line_MHz": 3.71}, "Sc": {"Vzz_1e21_V_per_m2": 1.87, "asymmetry": 0.18, "Vzz_axis": "along c", "isotope": "45Sc", "quadrupole_coupling_size_MHz": 9.92, "highest_NQR_line_MHz": 2.12}, "Mg1": {"Vzz_1e21_V_per_m2": 0.28, "asymmetry": 0.16, "isotope": "25Mg", "quadrupole_coupling_size_MHz": 1.37, "highest_NQR_line_MHz": 0.408}, "Mg2": {"Vzz_1e21_V_per_m2": -0.22, "asymmetry": 0.12, "isotope": "25Mg", "quadrupole_coupling_size_MHz": 1.07, "highest_NQR_line_MHz": 0.319}, "Mg3": {"Vzz_1e21_V_per_m2": -0.43, "asymmetry": 0.21, "isotope": "25Mg", "quadrupole_coupling_size_MHz": 2.07, "highest_NQR_line_MHz": 0.616}}}, "structure": {"cell": {"a": 5.595, "b": 16.847, "c": 8.038}, "sites": [["La", "4k", 0, 0, 0.2444], ["La", "8n", 0, 0.3361, 0.2531], ["Sc", "4i", 0, 0.1798, 0], ["Mg", "2b", 0.5, 0, 0], ["Mg", "2c", 0.5, 0, 0.5], ["Mg", "4j", 0, 0.1671, 0.5]], "relaxed_in": "r²SCAN", "starting_structure": "a calculated one from the Alexandria database"}, "ground_state": {"method": "r²SCAN", "program": "dft", "energy_above_hull_meV_per_atom": 49, "magnetic_order": "ferromagnetic", "kind_of_order_is_decided_in_this_method": false}, "notes_on_the_results": {"notes": ["At La1, La2, Mg1, Mg2 and Mg3, a coarser mesh of k-points may change the gradient by up to a quarter, or by 0.04 × 10²¹ V/m² where it is small.", "Where the asymmetry is near 1, Vzz's sign and axis say little.", "The remaining notes are on the crystal's structure and ground state.", "The magnetic order is undecided, since the lowest states are too close to rank with confidence. DFT often gives a metal weak moments that the real one lacks, so this one's may not be real."]}, "run_times": {"this_property": ["r²SCAN single point with electric field gradients, 2 runs (12 atoms, spin-polarised): 41 s (216 k-points) and 84 s (480 k-points) on 16 vCPUs (AMD EPYC)."]}}